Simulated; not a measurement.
{"material": "amorphous SiO₂/largely crystalline HfO₂ with an oxide layer of 75% Be and 25% Sc", "family": "dipole layers between amorphous silica and largely crystalline hafnia", "design": {"dopant": "Sc", "codopant": "Be", "share": 75}, "added_cations_1e14_per_cm2": {"Be": 5.44, "Sc": 1.81}, "method": "Learned potentials made this structure. NEP89 quenched the two films, and PET-MAD relaxed them, and then, with every mass set to 25 u, melted the middle of the stack at 5000 K, held it at 3200 K for 4.5 ps, cooled it to 1400 K in 9 ps and then to 100 K, and relaxed it. r²SCAN at 500 eV (PAW, Γ point, dipole correction) then relaxed it for up to 12 steps, towards 0.12 eV/Å. Atoms tagged 0 stayed where the potentials put them, and those tagged 2 moved as one body. The undoped stacks' and crystalline oxides' values were calculated beforehand in the DFT code, with the same PAW files. A threshold shift is the vacuum step of a blank, which is the same stack with a layer of HfO₂, less this stack's.", "check_against_measurements": "This method missed its check: for six elements, differences between mean shifts were 0.32 V off, where 0.25 was allowed and predicting no change gives 0.44. That supports a large change's direction, and not its size. The other quantities are unchecked. No measured shift was compared for Be. Measured with Sc alone, in other stacks: −0.05 V for a whole film of its oxide, with fixed charge taken out (Adachi et al., ECS Transactions 11(4), 157, 2007).", "limits": "There is no silicon channel, gate metal or fixed charge, and the layer was put at the interface by hand. The potentials have no explicit long-range electrostatics. PET-MAD's energies favour large dipoles more than r²SCAN's do, so it probably exaggerates differences between layers. The slab's free faces can set its gap. The melt's height is fixed by an assumed volume for each oxide, which the added thickness mostly repeats.", "note": "This is one small glass. Its step scatters from glass to glass by 0.6 to 1.2 V, depending on the layer, so only the mean of many is a prediction. A state's shares are as the DFT code divides it among the atoms, and another division would give other shares.", "zero_of_the_shifts": "The blank only adds HfO₂ to HfO₂, which should shift nothing, yet its vacuum step lies 0.26 ± 0.05 V from that of the stack with no layer, for an unknown cause. So the zero of these shifts is unsure by about that much, and those from the blank were mostly more negative than the measured ones.", "threshold_shift_of_all_cells_V": {"mean": 0.051, "standard_error": 0.065, "cells": 128, "mean_from_the_stack_with_no_layer": 0.316}, "r2SCAN": {"vacuum_step_hafnia_less_silica_eV": -2.015, "slab_gap_eV": 4.232, "highest_filled_state_shares": {"O": 0.94, "Si": 0.03, "Hf": 0.01, "Be": 0.01, "Sc": 0.01}, "lowest_empty_state_shares": {"O": 0.39, "Si": 0.0, "Hf": 0.6, "Be": 0.0, "Sc": 0.01}, "threshold_shift_V": 0.491, "largest_force_left_eV_per_angstrom": 0.114, "dopants": {"Be": {"effective_coordination_number": 3.04, "oxygen_bond_angstrom": 1.55, "share_of_its_oxygens_on_Si": 0.37, "share_of_its_oxygens_on_Hf": 0.68}, "Sc": {"effective_coordination_number": 4.48, "oxygen_bond_angstrom": 2.057, "share_of_its_oxygens_on_Si": 0.6, "share_of_its_oxygens_on_Hf": 0.6}}, "Si_O_Si_bridges": 41, "oxygens_on_one_Si": 14, "O_O_bonds": 0}, "structure_from_the_learned_potentials": {"cell_angstrom": [10.5, 10.5, 28.0], "elements": "O Si Si O O O Si O O O O Si O Si Si O Si Si O O O Si Si O O O O O O O O O Si O O O Si Si O O O Si O O O O Si O Si O Si O O O O Si O O Si Si O O Si Si O O Si O Si O O O Hf O O Hf O O Hf O O O Hf Hf Hf O O Hf O O Hf O O Hf O O O Hf O O O O O O Hf Hf O O O O O O O O O O O Hf Hf O O O O O O Hf Hf O O Hf O O Hf Hf Hf O O O O Hf O Hf Hf Hf O O O O Be Sc Be Sc Be Be Be Be O O O O O", "tags": "11011110011110101111101110110111100101000000001100000110011111001001000012212211222112212211122211111112211121121222122111212212221122222111122111111111111111111", "positions_angstrom": [[1.73, 2.653, 9.491], [1.627, 7.938, 9.56], [0.545, 3.571, 8.975], [2.463, 1.891, 11.833], [10.443, 4.495, 10.119], [8.708, 10.281, 13.564], [7.775, 2.366, 13.903], [4.433, 6.752, 5.388], [5.133, 9.379, 5.884], [9.039, 9.764, 10.862], [4.874, 5.507, 9.622], [9.939, 5.951, 10.585], [2.954, 9.807, 13.487], [8.955, 9.348, 7.024], [5.762, 9.026, 12.131], [5.259, 4.156, 5.444], [10.126, 6.732, 13.392], [8.749, 9.244, 12.369], [5.28, 9.134, 17.044], [5.944, 1.507, 10.293], [9.25, 6.329, 14.647], [8.358, 6.497, 8.278], [5.135, 7.085, 14.258], [7.366, 2.381, 12.335], [6.958, 3.491, 14.772], [4.256, 7.725, 7.825], [8.558, 6.36, 9.866], [9.792, 5.737, 12.16], [6.817, 6.023, 8.202], [7.43, 1.194, 15.059], [1.259, 6.7, 13.699], [4.808, 7.755, 12.716], [5.024, 0.341, 9.645], [9.848, 2.943, 8.0], [9.446, 10.3, 8.238], [7.282, 8.513, 12.191], [4.066, 5.213, 5.822], [2.076, 1.351, 10.362], [5.896, 3.523, 7.854], [5.955, 1.586, 5.929], [10.474, 4.151, 5.711], [6.244, 3.152, 6.308], [1.408, 8.662, 8.061], [2.59, 8.597, 5.821], [10.284, 9.016, 6.099], [8.441, 7.936, 7.598], [7.257, 2.386, 10.688], [0.654, 0.547, 10.181], [6.064, 0.06, 6.542], [7.864, 3.404, 6.122], [1.165, 8.214, 6.528], [2.559, 4.74, 5.374], [1.379, 4.453, 7.877], [8.612, 1.672, 10.077], [3.427, 0.67, 9.734], [1.242, 4.994, 6.326], [0.971, 6.608, 6.357], [2.532, 6.593, 9.4], [2.7, 2.4, 13.37], [9.568, 0.352, 9.796], [5.3, 9.531, 10.645], [6.995, 3.898, 10.085], [9.262, 3.897, 6.786], [3.867, 6.323, 8.615], [2.241, 8.741, 10.803], [5.434, 0.229, 8.042], [4.122, 8.143, 6.227], [0.282, 7.235, 10.102], [6.134, 4.733, 8.915], [9.126, 5.378, 7.428], [7.634, 10.082, 6.385], [3.843, 5.244, 7.421], [3.754, 2.477, 17.257], [5.493, 7.755, 20.809], [5.492, 10.478, 20.616], [0.221, 2.135, 15.542], [8.992, 7.754, 20.808], [7.244, 5.269, 22.57], [2.038, 5.263, 15.031], [7.168, 3.891, 18.599], [8.995, 10.478, 20.616], [0.242, 2.828, 22.62], [8.992, 3.976, 22.197], [8.935, 5.339, 18.433], [7.233, 2.827, 16.854], [3.741, 5.269, 22.571], [8.99, 2.504, 20.808], [3.707, 7.53, 17.092], [3.742, 8.077, 22.623], [7.242, 2.827, 22.626], [8.973, 0.018, 18.008], [0.118, 1.246, 18.999], [5.52, 6.521, 17.086], [8.994, 9.225, 22.199], [0.243, 8.077, 22.622], [0.243, 0.02, 22.573], [6.261, 8.02, 14.981], [1.993, 5.052, 18.416], [7.348, 9.183, 18.629], [1.995, 6.412, 16.867], [7.183, 6.422, 18.948], [9.066, 7.164, 17.398], [5.496, 1.301, 16.873], [0.241, 5.27, 22.571], [1.993, 3.975, 22.197], [7.141, 7.824, 17.144], [3.69, 6.39, 18.89], [2.599, 4.007, 16.599], [7.242, 0.018, 22.573], [9.987, 0.313, 16.039], [1.487, 1.754, 14.205], [8.994, 5.229, 20.613], [5.369, 3.913, 16.628], [1.993, 10.478, 20.616], [5.493, 5.229, 20.614], [5.493, 2.504, 20.81], [7.274, 1.191, 18.794], [5.493, 3.976, 22.197], [7.242, 6.64, 21.097], [3.648, 7.205, 15.005], [2.697, 4.007, 13.644], [0.305, 6.483, 18.971], [1.993, 2.503, 20.808], [1.976, 1.452, 17.024], [3.742, 2.828, 22.623], [3.742, 1.389, 21.099], [5.498, 5.055, 18.502], [7.243, 8.077, 22.624], [1.992, 5.229, 20.614], [1.993, 9.225, 22.198], [9.131, 2.187, 17.312], [3.776, 1.014, 18.9], [0.242, 6.639, 21.096], [5.493, 9.225, 22.199], [0.241, 1.389, 21.098], [1.992, 7.755, 20.806], [3.742, 0.019, 22.574], [0.069, 9.253, 18.33], [2.816, 9.017, 17.934], [1.804, 0.041, 18.477], [7.896, 9.61, 16.267], [7.242, 1.389, 21.099], [3.742, 6.64, 21.096], [5.671, 10.495, 18.514], [5.534, 10.194, 13.273], [9.932, 8.212, 12.779], [0.318, 4.354, 15.436], [3.773, 3.791, 18.785], [4.073, 0.3, 13.466], [6.116, 10.129, 15.291], [10.148, 2.59, 18.406], [2.535, 8.224, 12.694], [8.759, 10.451, 15.103], [9.416, 5.066, 15.453], [10.312, 7.738, 18.151], [5.785, 4.403, 15.097], [8.446, 4.628, 16.597], [5.429, 5.537, 14.217], [9.333, 2.584, 14.187], [0.182, 3.998, 18.503], [4.074, 1.751, 13.94]]}, "structure_after_r2SCAN": {"cell_angstrom": [10.5, 10.5, 28.0], "elements": "O Si Si O O O Si O O O O Si O Si Si O Si Si O O O Si Si O O O O O O O O O Si O O O Si Si O O O Si O O O O Si O Si O Si O O O O Si O O Si Si O O Si Si O O Si O Si O O O Hf O O Hf O O Hf O O O Hf Hf Hf O O Hf O O Hf O O Hf O O O Hf O O O O O O Hf Hf O O O O O O O O O O O Hf Hf O O O O O O Hf Hf O O Hf O O Hf Hf Hf O O O O Hf O Hf Hf Hf O O O O Be Sc Be Sc Be Be Be Be O O O O O", "tags": "11011110011110101111101110110111100101000000001100000110011111001001000012212211222112212211122211111112211121121222122111212212221122222111122111111111111111111", "positions_angstrom": [[1.686, 2.709, 9.654], [1.618, 7.973, 9.567], [0.545, 3.571, 8.975], [2.608, 1.628, 11.837], [10.397, 4.501, 10.086], [8.41, 10.402, 13.346], [7.434, 2.451, 13.7], [4.433, 6.752, 5.388], [5.133, 9.379, 5.884], [8.775, 9.787, 10.705], [4.868, 5.5, 9.618], [9.91, 5.949, 10.556], [2.625, 9.826, 13.67], [8.955, 9.348, 7.024], [5.416, 9.158, 11.96], [5.259, 4.156, 5.444], [9.757, 6.836, 13.26], [8.406, 9.324, 12.196], [4.834, 9.272, 16.731], [5.712, 1.618, 10.165], [8.773, 6.471, 14.438], [8.358, 6.497, 8.278], [4.823, 7.168, 13.961], [7.069, 2.337, 12.164], [6.551, 3.557, 14.498], [4.256, 7.725, 7.825], [8.545, 6.411, 9.862], [9.67, 5.705, 12.114], [6.817, 6.023, 8.202], [7.093, 1.286, 14.833], [0.87, 6.897, 13.63], [4.456, 7.891, 12.481], [4.849, 0.413, 9.526], [9.848, 2.943, 8.0], [9.446, 10.3, 8.238], [6.926, 8.639, 12.072], [4.066, 5.213, 5.822], [1.987, 1.294, 10.34], [5.896, 3.523, 7.854], [5.955, 1.586, 5.929], [10.474, 4.151, 5.711], [6.244, 3.152, 6.308], [1.408, 8.662, 8.061], [2.59, 8.597, 5.821], [10.284, 9.016, 6.099], [8.441, 7.936, 7.598], [7.086, 2.387, 10.546], [0.493, 0.619, 10.236], [6.064, 0.06, 6.542], [7.864, 3.404, 6.122], [1.165, 8.214, 6.528], [2.559, 4.74, 5.374], [1.379, 4.453, 7.877], [8.44, 1.686, 9.956], [3.246, 0.681, 9.515], [1.242, 4.994, 6.326], [0.971, 6.608, 6.357], [2.576, 6.661, 9.451], [2.435, 2.485, 13.259], [9.437, 0.393, 9.752], [5.072, 9.587, 10.454], [6.994, 3.937, 10.063], [9.262, 3.897, 6.786], [3.867, 6.323, 8.615], [2.113, 8.879, 10.795], [5.434, 0.229, 8.042], [4.122, 8.143, 6.227], [0.309, 7.208, 10.131], [6.134, 4.733, 8.915], [9.126, 5.378, 7.428], [7.634, 10.082, 6.385], [3.843, 5.244, 7.421], [3.347, 2.566, 16.824], [5.05, 7.952, 20.428], [5.049, 10.675, 20.234], [-0.129, 2.275, 15.283], [8.55, 7.952, 20.426], [6.802, 5.466, 22.189], [1.683, 5.347, 14.719], [6.72, 4.062, 18.289], [8.552, 10.675, 20.235], [-0.201, 3.025, 22.239], [8.55, 4.173, 21.816], [8.511, 5.522, 18.077], [6.816, 2.951, 16.59], [3.299, 5.466, 22.189], [8.548, 2.701, 20.426], [3.281, 7.673, 16.724], [3.299, 8.274, 22.241], [6.8, 3.024, 22.244], [8.543, 0.165, 17.703], [-0.29, 1.424, 18.639], [5.086, 6.656, 16.715], [8.551, 9.422, 21.818], [-0.2, 8.274, 22.241], [-0.199, 0.217, 22.192], [5.854, 8.184, 14.708], [1.58, 5.175, 18.063], [6.899, 9.349, 18.323], [1.607, 6.514, 16.514], [6.739, 6.6, 18.578], [8.636, 7.339, 17.061], [5.127, 1.424, 16.548], [-0.201, 5.467, 22.189], [1.551, 4.172, 21.816], [6.708, 7.973, 16.818], [3.264, 6.566, 18.523], [2.136, 4.08, 16.26], [6.8, 0.215, 22.192], [9.612, 0.454, 15.782], [1.017, 1.979, 13.797], [8.552, 5.426, 20.232], [4.943, 4.056, 16.279], [1.551, 10.675, 20.234], [5.051, 5.426, 20.233], [5.051, 2.701, 20.429], [6.842, 1.373, 18.448], [5.051, 4.173, 21.816], [6.8, 6.837, 20.716], [3.295, 7.176, 14.641], [2.483, 4.102, 13.352], [-0.114, 6.653, 18.599], [1.551, 2.7, 20.426], [1.553, 1.57, 16.633], [3.3, 3.025, 22.242], [3.3, 1.586, 20.717], [5.046, 5.2, 18.131], [6.801, 8.274, 22.243], [1.549, 5.426, 20.233], [1.55, 9.422, 21.817], [8.709, 2.34, 16.998], [3.337, 1.177, 18.507], [-0.201, 6.836, 20.715], [5.051, 9.422, 21.818], [-0.201, 1.586, 20.716], [1.55, 7.952, 20.425], [3.3, 0.216, 22.192], [-0.369, 9.401, 18.022], [2.36, 9.15, 17.558], [1.365, 0.178, 18.094], [7.49, 9.746, 15.99], [6.799, 1.586, 20.718], [3.3, 6.837, 20.715], [5.246, 10.638, 18.174], [5.084, 10.382, 13.018], [9.549, 8.258, 12.573], [-0.077, 4.514, 15.097], [3.346, 3.932, 18.389], [3.595, 0.417, 13.358], [5.684, 10.314, 15.02], [9.701, 2.76, 18.081], [2.225, 8.316, 12.716], [8.379, 10.581, 14.867], [8.992, 5.159, 15.142], [9.89, 7.898, 17.785], [5.429, 4.52, 14.783], [8.025, 4.752, 16.289], [5.232, 5.66, 13.867], [8.96, 2.755, 13.987], [-0.245, 4.157, 18.157], [3.607, 1.798, 14.185]]}, "run_times": ["melt and quench of 2 cells with the learned potential PET-MAD, 64 runs (161 atoms): 1,920 to 4,810 s each on 4 vCPUs (AMD EPYC, Intel Xeon).", "r²SCAN relaxation, 128 runs (161 atoms): 111 to 1,269 s each on 16 vCPUs (AMD EPYC, Intel Xeon).", "HSE06 single point, 4 runs (161 atoms): 605 to 812 s each on 16 vCPUs (AMD EPYC, Intel Xeon)."]}